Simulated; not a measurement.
{"formula": "SrPd6Ga12", "space_group": "R-3m", "property": "Bader charges", "method": {"name": "r²SCAN, with Bader's analysis of the density", "program": "our DFT code", "known_error": "In our tests on over 100 crystals, our DFT code's and VASP's mean charges of an element differed by 0.01 e in the median, and by about 0.3 e at most, in perchlorates, where our DFT code's match a calculation with all the electrons."}, "notes": ["Sites are numbered by element in the order of the structure's list, and are given only where an element's atoms differ by 0.05 e or more.", "A Bader charge is not an oxidation state: in a salt it's usually smaller, and in an alloy it also counts how the atoms share the space.", "Our own script averages the atoms' charges, and gives any maximum of the density on a bond between two like atoms of a non-metal or metalloid to those atoms.", "Electrons between the atoms, as in an electride, count as an atom's unless the density has a maximum there."], "values": {"mean_charges_e": {"Sr": 1.41, "Pd": -0.75, "Ga": 0.26}, "charges_of_unlike_sites_e": {"Ga1": 0.31, "Ga2": 0.21}, "mean_basin_volumes_Å3": {"Sr": 20.1, "Pd": 19.3, "Ga": 16.0}}, "structure": {"cell": {"a": 11.261, "c": 8.956}, "sites": [["Sr", "3a", 0, 0, 0], ["Pd", "18h", 0.1424, 0.8576, 0.5695], ["Ga", "18g", 0.3895, 0, 0.5], ["Ga", "18h", 0.0847, 0.9153, 0.316]], "relaxed_in": "r²SCAN", "starting_structure": "a calculated one from the Alexandria database"}, "ground_state": {"method": "r²SCAN", "program": "our DFT code", "energy_above_hull_meV_per_atom": 48, "magnetic_order": "none"}, "run_times": {"this_property": ["Our DFT code, r²SCAN single point with Bader charges (19 atoms, 7×7×7 k-mesh): 40 s on 16 vCPUs (Intel Xeon)."]}}